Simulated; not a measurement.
{"formula": "Sr2TiMoO6", "space_group": "C2/m", "property": "Bader charges", "method": {"name": "r²SCAN+U (U = 1.4 eV on Ti and 2.7 eV on Mo), with Bader's analysis of the density", "program": "our DFT code", "known_error": "In our tests on over 100 crystals, our DFT code's and VASP's mean charges of an element differed by 0.01 e in the median, and by about 0.3 e at most, in perchlorates, where our DFT code's match a calculation with all the electrons."}, "notes": ["A Bader charge is not an oxidation state: in a salt it's usually smaller, and in an alloy it also counts how the atoms share the space.", "Our own script averages the atoms' charges, and gives any maximum of the density on a bond between two like atoms of a non-metal or metalloid to those atoms.", "The remaining notes are on the crystal's structure and ground state.", "The crystal's structure is within 0.1 Å of space group I4/m.", "The gap in r²SCAN+U may be too narrow, but a U on Mo or W can also open a gap in a crystal that is really a metal.", "r²SCAN+U can choose the wrong magnetic order, or give one to a crystal that really has none.", "With a U, an order of the d orbitals can distort a crystal far more than it really does."], "caution": "The crystal's structure or ground state is in some doubt; see the notes after the results.", "structure": {"cell": {"a": 7.855, "b": 7.92, "c": 5.582, "beta": 134.39}, "sites": [["Sr", "4g", 0, 0.2508, 0], ["Ti", "2c", 0, 0, 0.5], ["Mo", "2d", 0, 0.5, 0.5], ["O", "4h", 0, 0.2482, 0.5], ["O", "4i", 0.2149, 0, 0.4334], ["O", "4i", 0.2739, 0, 0.9834]], "relaxed_in": "r²SCAN+U (U = 1.4 eV on Ti and 2.7 eV on Mo)", "starting_structure": "a calculated one from the Materials Project"}, "values": {"mean_charges_e": {"Sr": 1.63, "Ti": 2.37, "Mo": 2.35, "O": -1.33}, "mean_basin_volumes_Å3": {"Sr": 15.7, "Ti": 6.7, "Mo": 10.1, "O": 12.6}}, "ground_state": {"method": "r²SCAN+U", "program": "our DFT code", "energy_above_hull_meV_per_atom": 8, "magnetic_order": "antiferromagnetic"}, "notes_on_the_results": {"notes": ["The remaining notes are on the crystal's structure and ground state.", "The crystal's relaxation began in space group I4/m with 10 atoms in the primitive cell, and didn't keep that symmetry."]}, "run_times": {"this_property": ["Our DFT code, r²SCAN+U single point with Bader charges (20 atoms, 150 k-points, spin-polarised): 29 s on 16 vCPUs (AMD EPYC)."]}}